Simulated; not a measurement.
{"formula": "CaPd3Ti4O12", "space_group": "Im-3", "property": "Seebeck coefficient against doping and temperature", "of": {"carriers": "electrons"}, "method": {"name": "Boltzmann equation at a constant relaxation time, on r²SCAN's bands with spin–orbit coupling", "program": "The DFT code and BoltzTraP2 26.3.1", "known_error": "In our tests on 18 doped crystals with gaps under 1 eV in r²SCAN, it missed 76 measured coefficients by 24 μV/K in the median, and nine in ten by under 100."}, "notes": ["BoltzTraP2 interpolated the bands from 67 k-points that symmetry leaves distinct, and misses further points near the edges by about 1 meV.", "Each mass is that of one parabolic band with as many electrons and the same conductivity or Seebeck coefficient. Those are of the electrons alone, and count the undoped crystal's own among them.", "While one sign of carrier conducts, the coefficient depends on how the relaxation time changes with energy, and not on its length. The second set of values has scattering in proportion to the density of states, which in doped crystals missed measurements by more, nearly always falling short, and sometimes had the wrong sign.", "Doping only moves the Fermi level in the static crystal's bands, which is crude at 10²¹ per cm³. Phonon drag and polarons are left out, and whether the crystal can be so doped or so heated isn't calculated.", "The remaining notes are on the crystal's structure and ground state.", "The measured crystal that matches it was made under high pressure, and may be only metastable at normal pressure."], "caution": "Some of these results are doubtful; see the notes after them.", "values": {"net_doping_per_cm3": [1e+18, 1e+19, 1e+20, 1e+21], "seebeck_coefficient_microvolt_per_K": {"300 K": [-664, -467, -277, -122], "600 K": [-683, -572, -377, -191], "900 K": [-410, -460, -415, -225]}, "seebeck_coefficient_with_scattering_by_density_of_states_microvolt_per_K": {"300 K": [-543, -348, -179, -60], "600 K": [-642, -485, -293, -130], "900 K": [-453, -458, -355, -176]}, "conductivity_over_relaxation_time_1e18_per_ohm_m_s": {"300 K": [0.017, 0.17, 1.7, 17], "600 K": [0.021, 0.16, 1.6, 15], "900 K": [0.24, 0.3, 1.5, 14]}, "undoped_seebeck_coefficient_microvolt_per_K": {"600 K": -519, "900 K": -401}, "undoped_seebeck_coefficient_with_scattering_by_density_of_states_microvolt_per_K": {"600 K": -626, "900 K": -451}, "undoped_conductivity_over_relaxation_time_1e18_per_ohm_m_s": {"600 K": 0.011, "900 K": 0.23}, "undoped_carriers_of_each_sign_per_cm3": {"600 K": 5.5e+17, "900 K": 1.4e+19}, "fermi_level_above_the_conduction_band_bottom_eV": {"300 K": [-0.12, -0.06, 0.01, 0.1], "600 K": [-0.3, -0.19, -0.07, 0.07], "900 K": [-0.33, -0.3, -0.17, 0.02]}, "conductivity_mass_in_electron_masses": {"300 K": [1.6, 1.6, 1.6, 1.7], "600 K": [1.8, 1.8, 1.8, 1.8], "900 K": [2.0, 2.0, 2.0, 2.0]}, "seebeck_mass_in_electron_masses": {"300 K": [3.8, 3.8, 3.9, 4.6], "600 K": [4.3, 4.3, 4.3, 4.4], "900 K": [4.1, 4.1, 4.1, 4.0]}, "highest_power_factor_over_relaxation_time_1e10_W_per_m_K2_s": {"300 K": 25, "600 K": 56, "900 K": 70}, "doping_at_that_power_factor_per_cm3": {"300 K": 1e+21, "600 K": 1e+21, "900 K": 1e+21}, "seebeck_coefficient_at_that_power_factor_microvolt_per_K": {"300 K": -122, "600 K": -191, "900 K": -225}, "gap_of_these_bands_eV": 0.77}, "structure": {"cell": {"a": 7.494}, "sites": [["Ca", "2a", 0, 0, 0], ["Pd", "6b", 0, 0.5, 0.5], ["Ti", "8c", 0.25, 0.25, 0.25], ["O", "24g", 0, 0.179, 0.2947]], "relaxed_in": "r²SCAN", "starting_structure": "a measured one from the Crystallography Open Database"}, "ground_state": {"method": "r²SCAN", "program": "dft", "energy_above_hull_meV_per_atom": 80, "magnetic_order": "none"}, "notes_on_the_results": {"notes": ["The undoped crystal's own electrons and holes change the coefficient by 10 μV/K or more up to 10¹⁸ per cm³ at 600 K and up to 10¹⁹ at 900 K, and the second set's often at heavier doping and lower temperature too. Those values hang on the gap, and on giving electrons and holes the same relaxation time. r²SCAN usually makes a gap too narrow. HSE06 gives these bands a gap of 2.12 eV.", "The bands have a gap of 0.77 eV, against a gap of 0.78 eV without spin–orbit coupling.", "Within 0.3 eV of their bottom, the conduction bands have minima at Γ (one valley) and at Γ (one valley, shared by 2 bands, 0.03 eV higher).", "The undoped values hang on the gap, and the coefficient above all on the assumption that electrons and holes have the same relaxation time. At 300 K the gap is too wide for the sums to give them.", "The highest power factor is sought among the dopings of 10¹⁷ to 10²¹ per cm³ that give the coefficient the carriers' own sign, and leave the Fermi level within 0.5 eV of the gap. At 300, 600 and 900 K it is still rising at one of those limits.", "The remaining notes are on the crystal's structure and ground state.", "In our tests on compounds of Rh, Ir, Pd, Pt or Au with oxygen or a halogen, so narrow a gap in r²SCAN was typically 45 to 65% narrower than HSE06's, which may itself be too wide."]}, "run_times": {"this_property": ["r²SCAN+SOC single point with band energies, 2 runs (20 atoms, 5×5×5 k-mesh): 14 s (bands at 18 k-points) and 31 s (bands at 73 k-points) on 16 vCPUs (AMD EPYC).", "BoltzTraP2, band interpolation and Boltzmann transport (20 atoms, 17 bands, 67 irreducible k-points): 6 s on 4 vCPUs (AMD EPYC).", "BoltzTraP2, band interpolation and search for valleys (20 atoms, 17 bands, 67 irreducible k-points): 3 s on 4 vCPUs (AMD EPYC).", "Together these used 13 vCPU-minutes."]}}